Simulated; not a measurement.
{"formula": "Ba4Au3Ge20", "space_group": "Pm-3n", "property": "sound speeds, the Debye temperature, and rough estimates of the thermal conductivity", "method": {"name": "Christoffel's equation for sound, starting from the crystal as relaxed in LDA", "program": "dft", "run_in": "LDA", "by_quantity": ["Debye temperature, longitudinal speed of sound, transverse speed of sound: LDA, from the elastic constants"], "in_general": "The elastic constants, from strained cells in the ground state's own method, give the speeds and the Debye temperature. Cahill's model gives the conductivity of a glass, and Slack's formula a rough one for the crystal, with no scattering calculated and the anharmonicity guessed from Poisson's ratio. In our test on 51 measured crystals, with r²SCAN's elastic constants, Slack's was typically off by a factor of 2.6, either way. The ground state's own program gives the stresses. Our own scripts fit the elastic constants to them, and apply the published formulas."}, "caution": "Some of these results are doubtful; see the notes after them.", "values": {"longitudinal_sound_speed_of_a_polycrystal_in_km/s": 3.91, "shear_sound_speed_of_a_polycrystal_in_km/s": 1.99, "Debye_mean_of_the_sound_speeds_in_km/s": 2.22, "highest_sound_speed_in_any_direction_in_km/s": 4.05, "lowest_sound_speed_in_any_direction_in_km/s": 1.73, "acoustic_impedance_of_a_polycrystal_in_MRayl": 27.7, "Debye_temperature_from_the_elastic_constants_in_K": 234, "least_lattice_thermal_conductivity_at_300_K_by_Cahill's_model_in_W/(m_K)": 0.52, "lattice_thermal_conductivity_at_300_K_by_Slack's_formula_in_W/(m_K)": null}, "structure": {"cell": {"a": 10.671}, "sites": [["Ba", "2a", 0, 0, 0], ["Ba", "6c", 0.25, 0, 0.5], ["Au", "6d", 0.25, 0.5, 0], ["Ge", "16i", 0.1832, 0.1832, 0.1832], ["Ge", "24k", 0, 0.1168, 0.3094]], "relaxed_in": "LDA", "starting_structure": "a calculated one from the Materials Project"}, "notes_on_the_results": {"notes": ["Sound, from the elastic constants by the DFT code's LDA: in a polycrystal 3.91 km/s lengthwise and 1.99 in shear, from a bulk modulus of 71.2 GPa, a shear modulus of 28.0 GPa and a density of 7.09 g/cm³. Its acoustic impedance is 27.7 MRayl.", "The three waves' speeds in km/s are 3.75, 2.18 and 2.18 along a. Over all directions they range from 1.73 to 4.05.", "Debye temperature: 234 K, from a mean speed of 2.22 km/s, which is over the single crystal's directions and weights the slowest waves most.", "Cahill's model gives 0.52 W/(m K) at 300 K for the conductivity that its lattice would have as a glass, which is roughly the least that it could have.", "In LDA it is a metal, whose electrons carry and scatter heat, so Slack's estimate is left out.", "A strain moves atoms by up to 0.09 Å, so a constant may depend on the strain's size."]}, "run_times": {"this_calculation": ["LDA relaxation in a fixed cell for the elastic constants, 3 runs (54 atoms, 7×7×7 k-mesh): from 3.1 min (2 steps) to 67 min (9 steps) on 16 vCPUs, summing to 2.0 h.", "LDA single point for the elastic constants (54 atoms, 7×7×7 k-mesh): 74 s on 16 vCPUs (Intel Xeon).", "Together these used 32 vCPU-hours."]}}